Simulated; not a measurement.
{"formula": "Mg2VO3(PO4)", "space_group": "Cm", "property": "vacancy", "of": {"defect": "V vacancy", "charge": 0}, "method": {"name": "r²SCAN supercell, relaxed in a fixed cell", "program": "dft", "known_error": "In 25 pure metals the vacancy's energy was 0.3 eV from the measured one on average and up to 1.1 eV off, and five vacancies other than O's in compounds with a gap were 0.2 to 1.1 eV too low; no alloy or metallic compound was checked, and of magnetic compounds only two oxides, whose O vacancies were 0.3 and 0.9 eV too high."}, "notes": ["Only the neutral defect was calculated, though in a crystal with a gap a charged one may cost less.", "The remaining notes are on the crystal's structure and ground state.", "In our tests on thirteen oxides of pentavalent V, the gap in r²SCAN was from 13% narrower than the measured one to 30% wider, and more often wider."], "structure": {"cell": {"a": 6.391, "b": 8.445, "c": 4.736, "beta": 103.15}, "sites": [["Mg", "4b", 0, 0.1893, 0], ["V", "2a", 0.2606, 0, 0.5975], ["P", "2a", 0.7276, 0, 0.4051], ["O", "2a", 0.1166, 0, 0.2489], ["O", "2a", 0.5243, 0, 0.5332], ["O", "2a", 0.9124, 0, 0.6813], ["O", "4b", 0.227, 0.3504, 0.2229], ["O", "4b", 0.2613, 0.169, 0.7904]], "relaxed_in": "r²SCAN", "starting_structure": "a calculated one from the Open Quantum Materials Database"}, "values": {"formation_energy_with_its_atom_put_in_its_element_eV": null, "element_as": null, "change_of_net_moment_muB": null}, "ground_state": {"method": "r²SCAN", "program": "dft", "energy_above_hull_meV_per_atom": 8, "magnetic_order": "none"}, "notes_on_the_results": {"notes": ["Its energy isn't settled. Of the 40 atoms over 5.2 Å away, it moves 1 by more than the 0.5 Å that is allowed. The largest such move is O's 0.67 Å, so the supercell may be too small for it, or the crystal unstable. In a supercell of 88 atoms that repeats every 10.2 Å, the calculation gave 11.87 eV for the vacancy, against bcc V (space group Im-3m). The cell's net moment changed by 1.00 μB. A lone vacancy's energy in this crystal may be very different, so nothing here counts as a value. A learned potential (PET-OMat) gave DFT its first guess. Nine further starting structures for DFT had a new bond or two between the vacancy's anions, or one anion moved into the empty site. One of the second kind gave the lowest form."]}, "run_times": {"this_property": ["The learned potential PET-OMat, relaxations of a supercell with a vacancy (87 atoms, 1 defect position): 2.5 min on 16 vCPUs (AMD EPYC).", "r²SCAN relaxation in a fixed cell, 23 runs (9 k-points): from 40 s (87 atoms, spin-polarised, 7 steps) to 3.0 min (87 atoms, spin-polarised, 14 steps) on 16 vCPUs (AMD EPYC), summing to 31 min.", "r²SCAN single point, 23 runs (87 atoms, spin-polarised): from 29 s (9 k-points) to 85 s (3×3×3 k-mesh) on 16 vCPUs (AMD EPYC), summing to 16 min.", "r²SCAN single point, 2 runs (11 atoms): 6 s (72 k-points) and 10 s (216 k-points) on 4 vCPUs (AMD EPYC).", "Together these used 13 vCPU-hours.", "Its runs, timed or not, include those on the perfect crystal, but not any shared ones behind its element's energy."]}}